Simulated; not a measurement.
{"material": "amorphous Ga₀.₉Si₀.₁O₁.₅₅ on 4H-SiC", "family": "amorphous insulators on GaN and silicon carbide", "design": {"channel": "4H-SiC", "host": "Ga", "guest": "Si", "share": 0.1, "nitrogen": 0}, "what": "one cell of amorphous Ga₀.₉Si₀.₁O₁.₅₅", "formula": "Ga44O76Si5", "method": "Quenched from the melt with the learned potential PET-MAD, which also gave the vibrations, and relaxed with its cell in r²SCAN (our DFT code). The gap with vibrations is from one snapshot, so its difference from the gap at rest is noisy. A gap is at Γ. It passes over one filled level for every 20 anions, and up to as many empty ones that are spread over fewer than ten atoms. The optical permittivity is from r²SCAN in VASP.", "check_against_measurements": {"summary": "Barriers for holes were compared with 18 photoemission values from three groups, mostly of simple oxides on GaN. A change of insulator within one group's values was 0.63 eV off, against 1.03 eV for predicting no change, but among the metal oxides alone it was hardly better than predicting no change. Barriers for electrons failed the same check (1.6 eV off, no better than no change), and oxynitrides, the interface's own dipole and the other properties are unchecked.", "properties": {"barrier for holes": {"bar": "missed, with an error in a change of 0.63 eV, where 0.5 was allowed and predicting no change gives 1.03", "least_change_taken_as_resolved": "0.65 eV"}}, "failed": {"barrier for electrons": "an error in a change of 1.63 eV, against a bar of 0.50 and 1.60 for predicting no change"}}, "known_limit": "Against 12 measured cases on GaN and SiC, ten of this method's conduction edges were within about 0.8 eV, as often high as low. MgO's was about 3 eV too low, and that of an oxide of Al and Ti 1.5 eV too high. So a change in the barrier for electrons between insulators was no better than predicting none.", "caveats": ["By our own rule, a cell is partly crystallised if its cations' strongest Bragg peak is over half a perfect crystal's. Glassy ones have 0.15 to 0.4 of it, and some lie between.", "The hybrid's gaps of these glasses can miss those of real films by about 2 eV either way. Silica's is 9.9 eV against a measured 8.9 (Afanas'ev and Stesmans, 2000), and MgO's barriers on GaN are 2.3 eV for holes and 0.1 for electrons, against a measured 1.2 and 2.8 (Supardan and colleagues, 2019)."], "quench_ps": 14.7, "partly_crystallised": false, "density_g_cm3": 4.766, "optical_permittivity_zz": 3.273, "gap_ev": {"r2scan": 2.772, "hse06": 3.919, "dielectric_dependent_pbe0": 5.218, "dielectric_dependent_pbe0_with_vibrations": 5.059}, "cations": {"Ga": {"anions_around": 4.523, "median_bond_angstrom": 1.886}, "Si": {"anions_around": 4.0, "median_bond_angstrom": 1.634}}, "largest_force_left_ev_angstrom": 0.023, "structure_from_learned_potential": {"lattice_angstrom": [[11.617, 0.0, 0.0], [0.0, 11.617, 0.0], [0.0, 0.0, 11.617]], "sites_fractional": [["O", 0.2371, 0.9239, 0.5612], ["O", 0.1678, 0.1775, 0.7165], ["O", 0.0591, 0.0176, 0.4582], ["O", 0.7242, 0.9719, 0.1877], ["Ga", 0.2749, 0.28, 0.6712], ["Si", 0.0988, 0.9371, 0.5601], ["Ga", 0.3989, 0.6504, 0.0342], ["Ga", 0.4193, 0.148, 0.2714], ["O", 0.3139, 0.3949, 0.0336], ["O", 0.1578, 0.5993, 0.6394], ["Ga", 0.3281, 0.8023, 0.8042], ["Ga", 0.3574, 0.0076, 0.6195], ["Si", 0.6366, 0.8578, 0.2023], ["O", 0.7085, 0.4655, 0.0659], ["O", 0.2274, 0.3634, 0.5426], ["O", 0.4967, 0.5601, 0.1357], ["O", 0.1261, 0.3964, 0.2079], ["Ga", 0.5154, 0.2078, 0.5456], ["Ga", 0.2269, 0.429, 0.9063], ["Ga", 0.853, 0.9769, 0.2852], ["O", 0.335, 0.7247, 0.6473], ["Ga", 0.6031, 0.35, 0.8219], ["Ga", 0.7284, 0.4049, 0.3812], ["Ga", 0.2624, 0.4639, 0.1676], ["O", 0.3634, 0.9187, 0.9787], ["Ga", 0.0951, 0.6427, 0.7811], ["Ga", 0.5854, 0.6703, 0.8175], ["Ga", 0.6533, 0.0704, 0.073], ["O", 0.6988, 0.4766, 0.833], ["O", 0.8813, 0.3908, 0.9332], ["O", 0.0998, 0.5188, 0.8774], ["O", 0.5168, 0.11, 0.0025], ["O", 0.0671, 0.7991, 0.532], ["Ga", 0.0156, 0.4268, 0.3244], ["O", 0.5718, 0.8633, 0.324], ["Si", 0.4137, 0.9163, 0.1082], ["O", 0.484, 0.343, 0.4681], ["O", 0.6756, 0.4831, 0.5124], ["Ga", 0.6781, 0.6462, 0.4747], ["Si", 0.7798, 0.4875, 0.9439], ["O", 0.7447, 0.0009, 0.4198], ["O", 0.9175, 0.8657, 0.8723], ["O", 0.1603, 0.7924, 0.8113], ["Ga", 0.6459, 0.6184, 0.086], ["Ga", 0.7571, 0.141, 0.4939], ["Ga", 0.8407, 0.2179, 0.944], ["Ga", 0.4957, 0.5186, 0.2871], ["O", 0.3994, 0.533, 0.5556], ["Ga", 0.8334, 0.2412, 0.2258], ["O", 0.0059, 0.7149, 0.0759], ["O", 0.6431, 0.1393, 0.5954], ["O", 0.0066, 0.3978, 0.6737], ["O", 0.5, 0.9447, 0.5682], ["O", 0.5563, 0.9075, 0.0955], ["O", 0.5203, 0.5542, 0.7334], ["O", 0.3348, 0.1693, 0.9026], ["O", 0.33, 0.6433, 0.8785], ["O", 0.9592, 0.9576, 0.1473], ["Ga", 0.6024, 0.3481, 0.121], ["O", 0.9123, 0.1237, 0.3027], ["Ga", 0.3597, 0.5668, 0.7181], ["Ga", 0.442, 0.6826, 0.5035], ["Ga", 0.3328, 0.3616, 0.4256], ["O", 0.5302, 0.3266, 0.6865], ["O", 0.3865, 0.7845, 0.1525], ["O", 0.5359, 0.3456, 0.9665], ["O", 0.2967, 0.2298, 0.3361], ["Ga", 0.5361, 0.4526, 0.5908], ["O", 0.9008, 0.1717, 0.56], ["O", 0.1252, 0.305, 0.9169], ["O", 0.6978, 0.7762, 0.7657], ["O", 0.6945, 0.7359, 0.1762], ["O", 0.7976, 0.0287, 0.7327], ["O", 0.3089, 0.7127, 0.4139], ["Ga", 0.21, 0.7242, 0.5414], ["O", 0.8662, 0.3969, 0.2796], ["O", 0.5783, 0.0145, 0.795], ["O", 0.0406, 0.9804, 0.686], ["Ga", 0.1616, 0.2419, 0.2528], ["Ga", 0.5807, 0.8644, 0.6847], ["O", 0.4867, 0.7979, 0.7923], ["O", 0.1608, 0.1394, 0.1422], ["Ga", 0.2706, 0.7294, 0.2525], ["O", 0.0609, 0.5255, 0.432], ["O", 0.5828, 0.7366, 0.5662], ["O", 0.3806, 0.0145, 0.1983], ["O", 0.7069, 0.2234, 0.8329], ["O", 0.3356, 0.9669, 0.7697], ["Ga", 0.0075, 0.3679, 0.8248], ["Ga", 0.9098, 0.768, 0.4651], ["O", 0.7961, 0.6251, 0.9696], ["Ga", 0.8512, 0.7988, 0.7342], ["Ga", 0.0302, 0.0805, 0.0842], ["Ga", 0.0647, 0.9162, 0.8393], ["Ga", 0.9961, 0.1549, 0.4361], ["O", 0.2648, 0.6155, 0.1334], ["O", 0.7557, 0.0601, 0.9503], ["O", 0.7416, 0.2494, 0.3801], ["Ga", 0.5844, 0.9769, 0.4308], ["Ga", 0.0162, 0.8153, 0.1931], ["O", 0.3037, 0.4153, 0.7649], ["O", 0.9456, 0.205, 0.8227], ["Ga", 0.921, 0.7207, 0.9506], ["O", 0.5524, 0.6724, 0.9703], ["O", 0.1467, 0.8123, 0.273], ["O", 0.9109, 0.8349, 0.3217], ["O", 0.8495, 0.8412, 0.5874], ["O", 0.3461, 0.4668, 0.3062], ["Ga", 0.099, 0.4629, 0.5704], ["Ga", 0.9314, 0.1071, 0.7016], ["O", 0.6186, 0.4218, 0.2678], ["O", 0.0674, 0.2781, 0.3792], ["O", 0.7024, 0.2201, 0.1305], ["Ga", 0.4329, 0.0315, 0.8849], ["O", 0.507, 0.1126, 0.398], ["O", 0.9188, 0.1993, 0.0821], ["Ga", 0.1771, 0.1621, 0.8718], ["Ga", 0.4152, 0.2509, 0.0134], ["Si", 0.7005, 0.0799, 0.8174], ["O", 0.9395, 0.6688, 0.7905], ["O", 0.4621, 0.2643, 0.1679], ["O", 0.0948, 0.0389, 0.934], ["O", 0.3737, 0.1653, 0.6065], ["O", 0.8247, 0.641, 0.4345], ["O", 0.5418, 0.6301, 0.3836]]}, "structure_after_r2scan": {"lattice_angstrom": [[11.962, -0.029, 0.047], [-0.029, 11.381, -0.306], [0.047, -0.306, 11.33]], "sites_fractional": [["O", 0.225, 0.9178, 0.5644], ["O", 0.1718, 0.1665, 0.7122], ["O", 0.0618, 0.0222, 0.4525], ["O", 0.727, 0.9701, 0.1868], ["Ga", 0.2627, 0.2808, 0.6633], ["Si", 0.0902, 0.9317, 0.5486], ["Ga", 0.4032, 0.6483, 0.0392], ["Ga", 0.4191, 0.1616, 0.2731], ["O", 0.3156, 0.3973, 0.0334], ["O", 0.1554, 0.6052, 0.636], ["Ga", 0.3287, 0.8078, 0.8187], ["Ga", 0.3461, 0.0105, 0.6169], ["Si", 0.6332, 0.8643, 0.2065], ["O", 0.7099, 0.4669, 0.0623], ["O", 0.2191, 0.3736, 0.5395], ["O", 0.4976, 0.5565, 0.1382], ["O", 0.1372, 0.4049, 0.2209], ["Ga", 0.5115, 0.2118, 0.5439], ["Ga", 0.2259, 0.4301, 0.9086], ["Ga", 0.8536, 0.9593, 0.2881], ["O", 0.337, 0.7257, 0.6561], ["Ga", 0.6116, 0.3466, 0.8212], ["Ga", 0.7476, 0.4399, 0.3764], ["Ga", 0.2709, 0.4679, 0.1758], ["O", 0.3647, 0.914, 0.9771], ["Ga", 0.0974, 0.6437, 0.786], ["Ga", 0.5851, 0.6813, 0.8201], ["Ga", 0.6514, 0.0655, 0.0707], ["O", 0.7077, 0.4723, 0.8263], ["O", 0.8842, 0.3927, 0.9341], ["O", 0.1032, 0.5182, 0.8776], ["O", 0.519, 0.1127, 0.0003], ["O", 0.0624, 0.7902, 0.522], ["Ga", 0.0105, 0.4308, 0.3155], ["O", 0.5673, 0.8743, 0.3289], ["Si", 0.4143, 0.9201, 0.1101], ["O", 0.4881, 0.3483, 0.4661], ["O", 0.6802, 0.4956, 0.529], ["Ga", 0.6907, 0.6568, 0.4923], ["Si", 0.7837, 0.4901, 0.9416], ["O", 0.7515, 0.9951, 0.421], ["O", 0.9135, 0.8612, 0.8609], ["O", 0.1601, 0.7957, 0.8133], ["Ga", 0.6411, 0.6157, 0.0892], ["Ga", 0.7576, 0.1506, 0.4831], ["Ga", 0.8428, 0.2179, 0.944], ["Ga", 0.504, 0.5197, 0.2932], ["O", 0.4014, 0.5313, 0.5571], ["Ga", 0.8307, 0.2386, 0.2281], ["O", 0.0215, 0.7143, 0.0613], ["O", 0.6338, 0.1208, 0.5704], ["O", 0.0084, 0.3923, 0.6705], ["O", 0.4817, 0.9421, 0.5654], ["O", 0.554, 0.9162, 0.0997], ["O", 0.5198, 0.5549, 0.74], ["O", 0.3323, 0.1687, 0.9101], ["O", 0.3308, 0.6463, 0.8843], ["O", 0.9608, 0.9478, 0.15], ["Ga", 0.6079, 0.348, 0.1223], ["O", 0.9044, 0.1181, 0.3041], ["Ga", 0.3638, 0.5671, 0.725], ["Ga", 0.4447, 0.6889, 0.5091], ["Ga", 0.3418, 0.3883, 0.441], ["O", 0.5432, 0.3226, 0.6812], ["O", 0.3923, 0.7892, 0.1582], ["O", 0.5396, 0.3477, 0.9653], ["O", 0.3005, 0.2463, 0.3428], ["Ga", 0.5447, 0.4579, 0.594], ["O", 0.8945, 0.1734, 0.5602], ["O", 0.1258, 0.3045, 0.9161], ["O", 0.6974, 0.7819, 0.7746], ["O", 0.6887, 0.7392, 0.1793], ["O", 0.7902, 0.0188, 0.7177], ["O", 0.3127, 0.7178, 0.4205], ["Ga", 0.2137, 0.7354, 0.5508], ["O", 0.8735, 0.398, 0.2577], ["O", 0.5775, 0.0194, 0.786], ["O", 0.0263, 0.9726, 0.6772], ["Ga", 0.1664, 0.2481, 0.2683], ["Ga", 0.5684, 0.8741, 0.6884], ["O", 0.4857, 0.8061, 0.8028], ["O", 0.1498, 0.1388, 0.1554], ["Ga", 0.2781, 0.7377, 0.2595], ["O", 0.0244, 0.5449, 0.4368], ["O", 0.5824, 0.7446, 0.5787], ["O", 0.373, 0.0267, 0.1942], ["O", 0.7129, 0.2187, 0.8335], ["O", 0.3345, 0.97, 0.7701], ["Ga", 0.0094, 0.3661, 0.8258], ["Ga", 0.9254, 0.6982, 0.4387], ["O", 0.7984, 0.6306, 0.9711], ["Ga", 0.8431, 0.768, 0.7277], ["Ga", 0.0258, 0.0774, 0.09], ["Ga", 0.0562, 0.9144, 0.8324], ["Ga", 0.9906, 0.1578, 0.4344], ["O", 0.2696, 0.6188, 0.1361], ["O", 0.752, 0.0484, 0.9458], ["O", 0.7548, 0.2732, 0.3858], ["Ga", 0.5863, 0.99, 0.4446], ["Ga", 0.0277, 0.8098, 0.1932], ["O", 0.3044, 0.4146, 0.7647], ["O", 0.9461, 0.1997, 0.8213], ["Ga", 0.9208, 0.7231, 0.9497], ["O", 0.5514, 0.6726, 0.975], ["O", 0.1538, 0.8182, 0.2754], ["O", 0.9188, 0.8098, 0.3204], ["O", 0.8293, 0.7377, 0.5675], ["O", 0.354, 0.4806, 0.3128], ["Ga", 0.0904, 0.4691, 0.5679], ["Ga", 0.9211, 0.0992, 0.6955], ["O", 0.6278, 0.428, 0.2703], ["O", 0.0582, 0.2888, 0.3866], ["O", 0.703, 0.2178, 0.129], ["Ga", 0.4315, 0.0339, 0.8861], ["O", 0.508, 0.1189, 0.3912], ["O", 0.9159, 0.1933, 0.0818], ["Ga", 0.1803, 0.1573, 0.8727], ["Ga", 0.418, 0.2601, 0.0137], ["Si", 0.702, 0.0721, 0.8142], ["O", 0.9428, 0.6545, 0.7878], ["O", 0.4654, 0.2764, 0.1707], ["O", 0.0933, 0.0378, 0.9348], ["O", 0.3693, 0.1702, 0.6005], ["O", 0.8007, 0.6017, 0.3817], ["O", 0.5482, 0.6358, 0.3943]]}, "run_times": ["r²SCAN and HSE06 on the channel's crystal in our DFT code (8 atoms): 8 s on 16 vCPUs (Intel Xeon).", "melt, quench and vibrations of the glass with PET-MAD, 6 runs (125 atoms): 2,671 to 3,158 s each on 4 vCPUs (AMD EPYC).", "r²SCAN relaxation of the glass in our DFT code, 6 runs (125 atoms): 157 to 601 s each on 16 vCPUs (AMD EPYC, Intel Xeon).", "levels of the glass in our DFT code, once with HSE06 and twice with dielectric-dependent PBE0, 6 runs (125 atoms): 372 to 672 s each on 16 vCPUs (AMD EPYC).", "melt and quench of the insulator on the channel with PET-MAD, 10 runs (292 atoms): 791 to 5,777 s each on 16 vCPUs (AMD EPYC, Intel Xeon).", "r²SCAN relaxation of the stack in our DFT code, 10 runs (388 atoms): 163 to 509 s each on 16 vCPUs (AMD EPYC, Intel Xeon)."]}